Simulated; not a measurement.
{"series": "HBr splitting across the bonds of amorphous SiO₂ with one OH group to six Si", "what_changes": "the bond", "about": "These values are gathered from the members' own records, and the series may have further members that aren't given here. A pair of members is compared in the methods that have both. The methods disagree on it if two put it in opposite orders, each by more than any stated margin, and it's otherwise too close to tell if one is within that margin. Signs are counted likewise. A percentage is null where the mean size is within the margin. Agreement between methods doesn't show that they're right.", "quantities": [{"quantity": "the lowest top over the free gas, in eV", "methods_and_checks": ["Plane-wave PAW DFT in VASP 6.6.1, at Γ, in periodic amorphous cells with no surface, which a learned potential quenched or annealed and DFT relaxed. The learned potential PET-MAD searched the bonds, and r²SCAN+rVV10 repeated a few. The other methods are single points at its structures. A molecule H–Y splits across a bond M–X, to give M–Y and X–H. It reacts, with no second one to help it, and energies have no zero-point term. A top is a path's highest saddle, and its barrier counts from the lowest minimum found before it, inside the film. A lowest value is among the few bonds that DFT repeated, and a typical one is a mean over about three near the potential's median. Energies over the free gas include the strain of making room in a cell of fixed volume, which a surface would spare, and which can outweigh the bonds' own energies in a dense film or for a large molecule. At a metal, Y usually ends among several cations, of which M is only one and needn't be the nearest, so a film's different bonds can give much the same products. In a silicate X may have no second Si, so that the reaction there cuts no bridge between two Si. These reactions missed our thin check against measurements: the lowest energies of reaction were about 1.1 eV (530%) too low, the measured ones lay between our lowest and typical ones, and one of three orders was wrong. In small molecules all four functionals put such tops about 0.2 eV (15%) under CCSD(T)'s, so their agreement doesn't bound the error. A typical value is also unsure by about 0.2 eV (11 to 27%), from the choice of bonds. In films with a metal, a harder search moved values by up to 0.4 eV (about half their size), and a large molecule's typical ones by far more."], "members": [{"member": "Si–O", "note": "The path's stretches weren't all joined by saddles' own descents, so it may have a further hump.", "r²SCAN+rVV10": 0.63, "r²SCAN": 0.94, "rev-vdW-DF2": 0.61, "PBE0-D3(BJ)": 0.6}, {"member": "Si–OH", "r²SCAN+rVV10": 0.59, "r²SCAN": 0.93, "rev-vdW-DF2": 0.62, "PBE0-D3(BJ)": 0.57}], "agreement": {"margin": 0.1, "all methods": {"on_each_member's_sign": {"agree": 2, "disagree": 0}, "on_each_pair's_order": {"agree": 0, "disagree": 0, "too_close_to_tell": 1}}, "r²SCAN against r²SCAN+rVV10": {"on_each_member's_sign": {"agree": 2, "disagree": 0}, "on_each_pair's_order": {"agree": 0, "disagree": 0, "too_close_to_tell": 1}, "mean_difference": 0.325, "mean_absolute_difference_as_percent_of_the_mean_size": 53.3, "mean_absolute_difference_in_changes_between_members_as_percent_of_their_mean_size": null}, "rev-vdW-DF2 against r²SCAN+rVV10": {"on_each_member's_sign": {"agree": 2, "disagree": 0}, "on_each_pair's_order": {"agree": 0, "disagree": 0, "too_close_to_tell": 1}, "mean_difference": 0.005, "mean_absolute_difference_as_percent_of_the_mean_size": 4.1, "mean_absolute_difference_in_changes_between_members_as_percent_of_their_mean_size": null}, "PBE0-D3(BJ) against r²SCAN+rVV10": {"on_each_member's_sign": {"agree": 2, "disagree": 0}, "on_each_pair's_order": {"agree": 0, "disagree": 0, "too_close_to_tell": 1}, "mean_difference": -0.025, "mean_absolute_difference_as_percent_of_the_mean_size": 4.1, "mean_absolute_difference_in_changes_between_members_as_percent_of_their_mean_size": null}}}, {"quantity": "the barrier at the bond with the lowest top, in eV", "methods_and_checks": ["Plane-wave PAW DFT in VASP 6.6.1, at Γ, in periodic amorphous cells with no surface, which a learned potential quenched or annealed and DFT relaxed. The learned potential PET-MAD searched the bonds, and r²SCAN+rVV10 repeated a few. The other methods are single points at its structures. A molecule H–Y splits across a bond M–X, to give M–Y and X–H. It reacts, with no second one to help it, and energies have no zero-point term. A top is a path's highest saddle, and its barrier counts from the lowest minimum found before it, inside the film. A lowest value is among the few bonds that DFT repeated, and a typical one is a mean over about three near the potential's median. Energies over the free gas include the strain of making room in a cell of fixed volume, which a surface would spare, and which can outweigh the bonds' own energies in a dense film or for a large molecule. At a metal, Y usually ends among several cations, of which M is only one and needn't be the nearest, so a film's different bonds can give much the same products. In a silicate X may have no second Si, so that the reaction there cuts no bridge between two Si. These reactions missed our thin check against measurements: the lowest energies of reaction were about 1.1 eV (530%) too low, the measured ones lay between our lowest and typical ones, and one of three orders was wrong. In small molecules all four functionals put such tops about 0.2 eV (15%) under CCSD(T)'s, so their agreement doesn't bound the error. A typical value is also unsure by about 0.2 eV (11 to 27%), from the choice of bonds. In films with a metal, a harder search moved values by up to 0.4 eV (about half their size), and a large molecule's typical ones by far more."], "members": [{"member": "Si–O", "note": "The path's stretches weren't all joined by saddles' own descents, so it may have a further hump.", "r²SCAN+rVV10": 1.13, "r²SCAN": 1.13, "rev-vdW-DF2": 1.05, "PBE0-D3(BJ)": 1.11}, {"member": "Si–OH", "r²SCAN+rVV10": 0.78, "r²SCAN": 0.79, "rev-vdW-DF2": 0.71, "PBE0-D3(BJ)": 0.74}], "agreement": {"margin": 0.1, "all methods": {"on_each_member's_sign": {"agree": 2, "disagree": 0}, "on_each_pair's_order": {"agree": 1, "disagree": 0}}, "r²SCAN against r²SCAN+rVV10": {"on_each_member's_sign": {"agree": 2, "disagree": 0}, "on_each_pair's_order": {"agree": 1, "disagree": 0}, "mean_difference": 0.005, "mean_absolute_difference_as_percent_of_the_mean_size": 0.5, "mean_absolute_difference_in_changes_between_members_as_percent_of_their_mean_size": 2.9}, "rev-vdW-DF2 against r²SCAN+rVV10": {"on_each_member's_sign": {"agree": 2, "disagree": 0}, "on_each_pair's_order": {"agree": 1, "disagree": 0}, "mean_difference": -0.075, "mean_absolute_difference_as_percent_of_the_mean_size": 7.9, "mean_absolute_difference_in_changes_between_members_as_percent_of_their_mean_size": 2.9}, "PBE0-D3(BJ) against r²SCAN+rVV10": {"on_each_member's_sign": {"agree": 2, "disagree": 0}, "on_each_pair's_order": {"agree": 1, "disagree": 0}, "mean_difference": -0.03, "mean_absolute_difference_as_percent_of_the_mean_size": 3.1, "mean_absolute_difference_in_changes_between_members_as_percent_of_their_mean_size": 5.7}}}, {"quantity": "the lowest energy of reaction, in eV", "methods_and_checks": ["Plane-wave PAW DFT in VASP 6.6.1, at Γ, in periodic amorphous cells with no surface, which a learned potential quenched or annealed and DFT relaxed. The learned potential PET-MAD searched the bonds, and r²SCAN+rVV10 repeated a few. The other methods are single points at its structures. A molecule H–Y splits across a bond M–X, to give M–Y and X–H. It reacts, with no second one to help it, and energies have no zero-point term. A top is a path's highest saddle, and its barrier counts from the lowest minimum found before it, inside the film. A lowest value is among the few bonds that DFT repeated, and a typical one is a mean over about three near the potential's median. Energies over the free gas include the strain of making room in a cell of fixed volume, which a surface would spare, and which can outweigh the bonds' own energies in a dense film or for a large molecule. At a metal, Y usually ends among several cations, of which M is only one and needn't be the nearest, so a film's different bonds can give much the same products. In a silicate X may have no second Si, so that the reaction there cuts no bridge between two Si. These reactions missed our thin check against measurements: the lowest energies of reaction were about 1.1 eV (530%) too low, the measured ones lay between our lowest and typical ones, and one of three orders was wrong. In small molecules all four functionals put such tops about 0.2 eV (15%) under CCSD(T)'s, so their agreement doesn't bound the error. A typical value is also unsure by about 0.2 eV (11 to 27%), from the choice of bonds. In films with a metal, a harder search moved values by up to 0.4 eV (about half their size), and a large molecule's typical ones by far more."], "members": [{"member": "Si–O", "r²SCAN+rVV10": -0.13, "r²SCAN": 0.2, "rev-vdW-DF2": -0.2, "PBE0-D3(BJ)": -0.15}, {"member": "Si–OH", "r²SCAN+rVV10": 0.18, "r²SCAN": 0.3, "rev-vdW-DF2": 0.12, "PBE0-D3(BJ)": 0.06}], "agreement": {"margin": 0.1, "all methods": {"on_each_member's_sign": {"agree": 0, "disagree": 1, "too_close_to_tell": 1}, "on_each_pair's_order": {"agree": 0, "disagree": 0, "too_close_to_tell": 1}}, "r²SCAN against r²SCAN+rVV10": {"on_each_member's_sign": {"agree": 1, "disagree": 1}, "on_each_pair's_order": {"agree": 0, "disagree": 0, "too_close_to_tell": 1}, "mean_difference": 0.225, "mean_absolute_difference_as_percent_of_the_mean_size": 145.2, "mean_absolute_difference_in_changes_between_members_as_percent_of_their_mean_size": 67.7}, "rev-vdW-DF2 against r²SCAN+rVV10": {"on_each_member's_sign": {"agree": 2, "disagree": 0}, "on_each_pair's_order": {"agree": 1, "disagree": 0}, "mean_difference": -0.065, "mean_absolute_difference_as_percent_of_the_mean_size": 41.9, "mean_absolute_difference_in_changes_between_members_as_percent_of_their_mean_size": 3.2}, "PBE0-D3(BJ) against r²SCAN+rVV10": {"on_each_member's_sign": {"agree": 1, "disagree": 0, "too_close_to_tell": 1}, "on_each_pair's_order": {"agree": 1, "disagree": 0}, "mean_difference": -0.07, "mean_absolute_difference_as_percent_of_the_mean_size": 45.2, "mean_absolute_difference_in_changes_between_members_as_percent_of_their_mean_size": 32.3}}}, {"quantity": "a typical top over the free gas, in eV", "methods_and_checks": ["Plane-wave PAW DFT in VASP 6.6.1, at Γ, in periodic amorphous cells with no surface, which a learned potential quenched or annealed and DFT relaxed. The learned potential PET-MAD searched the bonds, and r²SCAN+rVV10 repeated a few. The other methods are single points at its structures. A molecule H–Y splits across a bond M–X, to give M–Y and X–H. It reacts, with no second one to help it, and energies have no zero-point term. A top is a path's highest saddle, and its barrier counts from the lowest minimum found before it, inside the film. A lowest value is among the few bonds that DFT repeated, and a typical one is a mean over about three near the potential's median. Energies over the free gas include the strain of making room in a cell of fixed volume, which a surface would spare, and which can outweigh the bonds' own energies in a dense film or for a large molecule. At a metal, Y usually ends among several cations, of which M is only one and needn't be the nearest, so a film's different bonds can give much the same products. In a silicate X may have no second Si, so that the reaction there cuts no bridge between two Si. These reactions missed our thin check against measurements: the lowest energies of reaction were about 1.1 eV (530%) too low, the measured ones lay between our lowest and typical ones, and one of three orders was wrong. In small molecules all four functionals put such tops about 0.2 eV (15%) under CCSD(T)'s, so their agreement doesn't bound the error. A typical value is also unsure by about 0.2 eV (11 to 27%), from the choice of bonds. In films with a metal, a harder search moved values by up to 0.4 eV (about half their size), and a large molecule's typical ones by far more."], "members": [{"member": "Si–O", "note": "It's over 3 bonds. M and X stay bonded at 2 of them. A doubt at one of them: The path's own end is only 0.17 eV under its top, so the way on to the products' lowest form may pass higher.", "r²SCAN+rVV10": 1.78, "r²SCAN": 2.15, "rev-vdW-DF2": 1.72, "PBE0-D3(BJ)": 1.82}, {"member": "Si–OH", "note": "It's over 3 bonds. A doubt at one of them: With the gas taken from the path's start, the film relaxes to a form 0.10 eV over its first, so energies over the bare film may be too high by as much, and the barrier off by as much. The path's stretches weren't all joined by saddles' own descents, so it may have a further hump. A doubt at one of them: The path's stretches weren't all joined by saddles' own descents, so it may have a further hump.", "r²SCAN+rVV10": 0.97, "r²SCAN": 1.32, "rev-vdW-DF2": 1.02, "PBE0-D3(BJ)": 0.99}], "agreement": {"margin": 0.1, "all methods": {"on_each_member's_sign": {"agree": 2, "disagree": 0}, "on_each_pair's_order": {"agree": 1, "disagree": 0}}, "r²SCAN against r²SCAN+rVV10": {"on_each_member's_sign": {"agree": 2, "disagree": 0}, "on_each_pair's_order": {"agree": 1, "disagree": 0}, "mean_difference": 0.36, "mean_absolute_difference_as_percent_of_the_mean_size": 26.2, "mean_absolute_difference_in_changes_between_members_as_percent_of_their_mean_size": 2.5}, "rev-vdW-DF2 against r²SCAN+rVV10": {"on_each_member's_sign": {"agree": 2, "disagree": 0}, "on_each_pair's_order": {"agree": 1, "disagree": 0}, "mean_difference": -0.005, "mean_absolute_difference_as_percent_of_the_mean_size": 4.0, "mean_absolute_difference_in_changes_between_members_as_percent_of_their_mean_size": 13.6}, "PBE0-D3(BJ) against r²SCAN+rVV10": {"on_each_member's_sign": {"agree": 2, "disagree": 0}, "on_each_pair's_order": {"agree": 1, "disagree": 0}, "mean_difference": 0.03, "mean_absolute_difference_as_percent_of_the_mean_size": 2.2, "mean_absolute_difference_in_changes_between_members_as_percent_of_their_mean_size": 2.5}}}, {"quantity": "a typical barrier, in eV", "methods_and_checks": ["Plane-wave PAW DFT in VASP 6.6.1, at Γ, in periodic amorphous cells with no surface, which a learned potential quenched or annealed and DFT relaxed. The learned potential PET-MAD searched the bonds, and r²SCAN+rVV10 repeated a few. The other methods are single points at its structures. A molecule H–Y splits across a bond M–X, to give M–Y and X–H. It reacts, with no second one to help it, and energies have no zero-point term. A top is a path's highest saddle, and its barrier counts from the lowest minimum found before it, inside the film. A lowest value is among the few bonds that DFT repeated, and a typical one is a mean over about three near the potential's median. Energies over the free gas include the strain of making room in a cell of fixed volume, which a surface would spare, and which can outweigh the bonds' own energies in a dense film or for a large molecule. At a metal, Y usually ends among several cations, of which M is only one and needn't be the nearest, so a film's different bonds can give much the same products. In a silicate X may have no second Si, so that the reaction there cuts no bridge between two Si. These reactions missed our thin check against measurements: the lowest energies of reaction were about 1.1 eV (530%) too low, the measured ones lay between our lowest and typical ones, and one of three orders was wrong. In small molecules all four functionals put such tops about 0.2 eV (15%) under CCSD(T)'s, so their agreement doesn't bound the error. A typical value is also unsure by about 0.2 eV (11 to 27%), from the choice of bonds. In films with a metal, a harder search moved values by up to 0.4 eV (about half their size), and a large molecule's typical ones by far more."], "members": [{"member": "Si–O", "note": "It's over 3 bonds. M and X stay bonded at 2 of them. A doubt at one of them: The path's own end is only 0.17 eV under its top, so the way on to the products' lowest form may pass higher.", "r²SCAN+rVV10": 1.74, "r²SCAN": 1.76, "rev-vdW-DF2": 1.56, "PBE0-D3(BJ)": 1.76}, {"member": "Si–OH", "note": "It's over 3 bonds. A doubt at one of them: With the gas taken from the path's start, the film relaxes to a form 0.10 eV over its first, so energies over the bare film may be too high by as much, and the barrier off by as much. The path's stretches weren't all joined by saddles' own descents, so it may have a further hump. A doubt at one of them: The path's stretches weren't all joined by saddles' own descents, so it may have a further hump.", "r²SCAN+rVV10": 0.98, "r²SCAN": 1.0, "rev-vdW-DF2": 0.99, "PBE0-D3(BJ)": 0.98}], "agreement": {"margin": 0.1, "all methods": {"on_each_member's_sign": {"agree": 2, "disagree": 0}, "on_each_pair's_order": {"agree": 1, "disagree": 0}}, "r²SCAN against r²SCAN+rVV10": {"on_each_member's_sign": {"agree": 2, "disagree": 0}, "on_each_pair's_order": {"agree": 1, "disagree": 0}, "mean_difference": 0.02, "mean_absolute_difference_as_percent_of_the_mean_size": 1.5, "mean_absolute_difference_in_changes_between_members_as_percent_of_their_mean_size": 0.0}, "rev-vdW-DF2 against r²SCAN+rVV10": {"on_each_member's_sign": {"agree": 2, "disagree": 0}, "on_each_pair's_order": {"agree": 1, "disagree": 0}, "mean_difference": -0.085, "mean_absolute_difference_as_percent_of_the_mean_size": 7.0, "mean_absolute_difference_in_changes_between_members_as_percent_of_their_mean_size": 25.0}, "PBE0-D3(BJ) against r²SCAN+rVV10": {"on_each_member's_sign": {"agree": 2, "disagree": 0}, "on_each_pair's_order": {"agree": 1, "disagree": 0}, "mean_difference": 0.01, "mean_absolute_difference_as_percent_of_the_mean_size": 0.7, "mean_absolute_difference_in_changes_between_members_as_percent_of_their_mean_size": 2.6}}}, {"quantity": "a typical energy of reaction, in eV", "methods_and_checks": ["Plane-wave PAW DFT in VASP 6.6.1, at Γ, in periodic amorphous cells with no surface, which a learned potential quenched or annealed and DFT relaxed. The learned potential PET-MAD searched the bonds, and r²SCAN+rVV10 repeated a few. The other methods are single points at its structures. A molecule H–Y splits across a bond M–X, to give M–Y and X–H. It reacts, with no second one to help it, and energies have no zero-point term. A top is a path's highest saddle, and its barrier counts from the lowest minimum found before it, inside the film. A lowest value is among the few bonds that DFT repeated, and a typical one is a mean over about three near the potential's median. Energies over the free gas include the strain of making room in a cell of fixed volume, which a surface would spare, and which can outweigh the bonds' own energies in a dense film or for a large molecule. At a metal, Y usually ends among several cations, of which M is only one and needn't be the nearest, so a film's different bonds can give much the same products. In a silicate X may have no second Si, so that the reaction there cuts no bridge between two Si. These reactions missed our thin check against measurements: the lowest energies of reaction were about 1.1 eV (530%) too low, the measured ones lay between our lowest and typical ones, and one of three orders was wrong. In small molecules all four functionals put such tops about 0.2 eV (15%) under CCSD(T)'s, so their agreement doesn't bound the error. A typical value is also unsure by about 0.2 eV (11 to 27%), from the choice of bonds. In films with a metal, a harder search moved values by up to 0.4 eV (about half their size), and a large molecule's typical ones by far more."], "members": [{"member": "Si–O", "note": "It's over 3 bonds. M and X stay bonded at 2 of them.", "r²SCAN+rVV10": 1.19, "r²SCAN": 1.55, "rev-vdW-DF2": 1.15, "PBE0-D3(BJ)": 1.18}, {"member": "Si–OH", "note": "It's over 3 bonds. A doubt at one of them: With the gas taken from the path's start, the film relaxes to a form 0.10 eV over its first, so energies over the bare film may be too high by as much, and the barrier off by as much.", "r²SCAN+rVV10": 0.53, "r²SCAN": 0.67, "rev-vdW-DF2": 0.53, "PBE0-D3(BJ)": 0.42}], "agreement": {"margin": 0.1, "all methods": {"on_each_member's_sign": {"agree": 2, "disagree": 0}, "on_each_pair's_order": {"agree": 1, "disagree": 0}}, "r²SCAN against r²SCAN+rVV10": {"on_each_member's_sign": {"agree": 2, "disagree": 0}, "on_each_pair's_order": {"agree": 1, "disagree": 0}, "mean_difference": 0.25, "mean_absolute_difference_as_percent_of_the_mean_size": 29.1, "mean_absolute_difference_in_changes_between_members_as_percent_of_their_mean_size": 33.3}, "rev-vdW-DF2 against r²SCAN+rVV10": {"on_each_member's_sign": {"agree": 2, "disagree": 0}, "on_each_pair's_order": {"agree": 1, "disagree": 0}, "mean_difference": -0.02, "mean_absolute_difference_as_percent_of_the_mean_size": 2.3, "mean_absolute_difference_in_changes_between_members_as_percent_of_their_mean_size": 6.1}, "PBE0-D3(BJ) against r²SCAN+rVV10": {"on_each_member's_sign": {"agree": 2, "disagree": 0}, "on_each_pair's_order": {"agree": 1, "disagree": 0}, "mean_difference": -0.06, "mean_absolute_difference_as_percent_of_the_mean_size": 7.0, "mean_absolute_difference_in_changes_between_members_as_percent_of_their_mean_size": 15.2}}}]}